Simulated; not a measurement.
{"formula": "Na3NpSn2Se6", "space_group": "C2/m", "property": "band gap", "method": {"name": "HSE06, without phonons or spin–orbit coupling", "program": "dft", "known_error": "In our tests HSE06 left no gap in two magnets that are measured to have one of about 1 eV or more."}, "notes": ["The calculation keeps the crystal's symmetry, so it could miss a gap that needs orbitals or charges to order, or atoms to pair.", "The remaining notes are on the crystal's structure and ground state.", "A partly filled 5f shell has several states in r²SCAN, and a calculation can end in one that is up to 0.1 eV per atom above the lowest, with another gap and another ranking of the magnetic orders.", "The ground state's moments on neptunium are the spins alone, without the orbital moments that spin–orbit coupling brings. The real moments on neptunium, and their order, may be quite different, or they may vanish.", "r²SCAN+rVV10 can give a metal moments that are too large, or that the real one lacks, and can choose the wrong order."], "values": {"band_gap_eV": 0.0}, "structure": {"cell": {"a": 7.248, "b": 12.543, "c": 7.198, "beta": 109.61}, "sites": [["Na", "2a", 0, 0, 0], ["Na", "4g", 0, 0.3278, 0], ["Np", "2d", 0, 0.5, 0.5], ["Sn", "4h", 0, 0.1654, 0.5], ["Se", "4i", 0.2548, 0, 0.733], ["Se", "8j", 0.2392, 0.3382, 0.733]], "relaxed_in": "r²SCAN+rVV10", "starting_structure": "a calculated one from the Alexandria database"}, "ground_state": {"method": "r²SCAN+rVV10", "program": "dft", "energy_above_hull_meV_per_atom": 16, "band_gap_eV": 0.0, "band_gap_with_spin_orbit_eV": 0.0, "magnetic_order": "antiferromagnetic"}, "notes_on_the_results": {"notes": ["The remaining notes are on the crystal's structure and ground state.", "The ground state's Fermi level lies about 0.4 eV below a gap of about 0.3 eV, with 2 holes between them for every 24 atoms. r²SCAN puts the filled 5f levels of neptunium too high and the empty ones too low, which can close a gap."]}, "run_times": {"this_property": ["HSE06 single point with band energies (24 atoms, 18 k-points, bands at 12 k-points, spin-polarised): 15 min on 32 vCPUs (AMD EPYC).", "PBEsol+U single point, 3 runs (24 atoms, 4 k-points, spin-polarised): 23 s to 4.4 min each on 4 vCPUs (AMD EPYC), summing to 6.0 min.", "PBEsol+U search for the lowest filling of the orbitals (24 atoms, 4 k-points, spin-polarised, light settings): 5.6 min on 4 vCPUs (AMD EPYC).", "HSE06 single point with band energies, with its SCF unconverged, 2 runs (24 atoms, 18 k-points, bands at 12 k-points, spin-polarised): 6.3 to 19 min each on 32 vCPUs (Intel Xeon).", "Together these used 22 vCPU-hours."]}}